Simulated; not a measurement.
{"formula": "Nb0.25Au0.75", "space_group": "Im-3m", "property": "random alloy", "of": {"alloy": "Nb1-xAux", "x": 0.75}, "method": {"name": "r²SCAN on a special quasirandom cell of 60 atoms, at 0 K and without the entropy of mixing", "program": "The DFT code, and icet 4.0 for the arrangement", "known_error": "In our tests on six alloys of two metals, the mixing energy missed the measured or fitted one by 17 meV per atom on average, and by 48 in Cu–Au."}, "notes": ["Neither end member was found to have moments, and the cell was calculated without spin.", "The distances are means over each shared site's 8 nearest atoms in the structure that is given, and leave out any bond that the cell has formed since."], "caution": "Some of these results are doubtful; see the notes after them.", "values": {"mixing_energy_meV_per_atom": -56.0, "interaction_parameter_eV_per_shared_site": -0.299, "formation_energy_eV_per_atom": -0.041, "density_g_per_cm3": 16.14, "volume_Å3_per_atom": 17.58, "volume_above_vegards_law_percent": 7.7, "mean_lengths_of_the_given_structures_bonds_Å": {"Nb–Nb": 2.89, "Nb–Au": 2.91, "Au–Au": 2.93}}, "structure": {"cell": {"a": 3.367}, "sites": [[{"Nb": 0.25, "Au": 0.75}, "2a", 0, 0, 0]], "relaxed_in": "r²SCAN", "starting_structure": "one between the relaxed Nb and Au, both begun in the structure of Nb, which is a measured one from the Crystallography Open Database"}, "ground_state": {"method": "r²SCAN", "program": "dft", "energy_above_hull_meV_per_atom": 85}, "notes_on_the_results": {"notes": ["The cell didn't keep the structure that is given, since it was strained by 20%, so its values are those of a distorted form.", "Among measured and predicted phases the hull is of NbAu2 (P6/mmm) and Au in its lowest form, and lies 141 meV per atom below the end members in this structure, from which the mixing energy is taken.", "The mixing energy takes the end members on their usual meshes, and would be −55.0 meV per atom with them on the cell's own k-points. In our tests on small cells of metals, the k-points left errors of up to 4 meV per atom in the mixing energy.", "The structure is the supercell's average, in Nb's symmetry, and the atoms lie up to 0.28 Å from its sites. A learned potential took the relaxation's first steps, and DFT finished it.", "The formation energy is relative to fcc Au and bcc Nb.", "Another structure of this formula, one from Alexandria in space group P4/mmm, lies 81 meV per atom below the crystal. That structure has a formation energy of −0.123 eV per atom and 17.5 Å³ per atom, and is listed with 4 atoms in its primitive cell. On its own mesh of k-points, that structure's gap is zero in r²SCAN."]}, "run_times": {"this_property": ["r²SCAN single point, 13 runs: from 1 s (1 atom, 8×8×8 k-mesh, spin-polarised) to 25 s (1 atom, 6,000 k-points) on 4 vCPUs (AMD EPYC), summing to 78 s.", "r²SCAN single point (60 atoms, 100 k-points): 18 min on 16 vCPUs (Intel Xeon).", "r²SCAN relaxation, 6 runs (1 atom): from 1 s (13×13×13 k-mesh, 2 steps) to 9 s (23×23×23 k-mesh, 5 steps) on 4 vCPUs (AMD EPYC), summing to 36 s.", "r²SCAN relaxation (60 atoms, 48 k-points, 6 steps): 34 min on 16 vCPUs (AMD EPYC).", "r²SCAN single point with band energies, 2 runs (1 atom, 14×14×14 k-mesh, bands at 376 k-points): 2 to 3 s each on 4 vCPUs.", "The learned potential PET-MAD, first guess at the structure, which DFT may not use (1 atom): 18 s on 4 vCPUs (Intel Xeon).", "The learned potential PET-MAD, relaxations of the shaken end members, with the choice of their supercell (60 atoms): 54 s on 4 vCPUs (Intel Xeon).", "icet and the learned potential PET-MAD, search for a special quasirandom structure, and its relaxation to start DFT from (60 atoms): 1.7 min on 4 vCPUs (Intel Xeon).", "Together these used 14 vCPU-hours.", "Its runs, timed or not, include those on its pure end members."]}}